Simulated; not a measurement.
{"material": "amorphous Al₀.₇Ti₀.₃O₁.₄₁N₀.₁₆ on GaN", "family": "amorphous insulators on GaN and silicon carbide", "design": {"channel": "GaN", "host": "Al", "guest": "Ti", "share": 0.3, "nitrogen": 0.1}, "what": "one periodic stack of amorphous Al₀.₇Ti₀.₃O₁.₄₁N₀.₁₆ and GaN(0001), with two interfaces", "formula": "Al35Ga120Ti15H18N129O78", "method": "Quenched from the melt with the learned potential PET-MAD, and partly relaxed in r²SCAN with the channel's inner planes held. The barriers use this stack's line-up, HSE06 edges for the channel, and dielectric-dependent PBE0 edges for the vibrating glass. The channel is two mirrored halves, whose backs are capped with hydrogen and face each other across a gap.", "check_against_measurements": {"summary": "Barriers for holes were compared with 18 photoemission values from three groups, mostly of simple oxides on GaN. A change of insulator within one group's values was 0.63 eV off, against 1.03 eV for predicting no change, but among the metal oxides alone it was hardly better than predicting no change. Barriers for electrons failed the same check (1.6 eV off, no better than no change), and oxynitrides, the interface's own dipole and the other properties are unchecked.", "properties": {"barrier for holes": {"bar": "missed, with an error in a change of 0.63 eV, where 0.5 was allowed and predicting no change gives 1.03", "least_change_taken_as_resolved": "0.65 eV"}}, "failed": {"barrier for electrons": "an error in a change of 1.63 eV, against a bar of 0.50 and 1.60 for predicting no change"}}, "known_limit": "Against 12 measured cases on GaN and SiC, ten of this method's conduction edges were within about 0.8 eV, as often high as low. MgO's was about 3 eV too low, and that of an oxide of Al and Ti 1.5 eV too high. So a change in the barrier for electrons between insulators was no better than predicting none.", "caveats": ["By our own rule, a cell is partly crystallised if its cations' strongest Bragg peak is over half a perfect crystal's. Glassy ones have 0.15 to 0.4 of it, and some lie between.", "The hybrid's gaps of these glasses can miss those of real films by about 2 eV either way. Silica's is 9.9 eV against a measured 8.9 (Afanas'ev and Stesmans, 2000), and MgO's barriers on GaN are 2.3 eV for holes and 0.1 for electrons, against a measured 1.2 and 2.8 (Supardan and colleagues, 2019)."], "why_null": "On GaN, this method put the conduction edge about 3 eV too low for MgO, and 1.5 eV too high for an oxide of Al and Ti, so it gives no barrier for electrons for insulators like those.", "against_photoemission": "This very pair wasn't compared. In the check's Al₀.₆₄Ti₀.₃₆O₁.₆₈ on GaN, the insulator's conduction edge over the channel's valence edge is 1.55 eV above one group's measured value, and the barrier for holes is 0.66 eV above one group's measured value. Nitrogen moves the valence edge, and this design may miss by another amount.", "quench_ps": 14.4, "partly_crystallised": false, "strongest_bragg_peak_of_the_cations": 0.24, "barriers_ev": {"electrons": null, "holes": 0.424}, "r2scan_gap_at_one_k_point_ev": 1.547, "largest_force_left_ev_angstrom": 0.096, "structure_from_learned_potential": {"lattice_angstrom": [[9.567, 5.524, 0.0], [-9.567, 5.524, 0.0], [0.0, 0.0, 46.487]], "sites_fractional": [["Ga", 0.0034, 0.5023, 0.6024], ["Ga", 0.1691, 0.8281, 0.6054], ["Ga", 0.9963, 0.9959, 0.6036], ["Ga", 0.1599, 0.3262, 0.6016], ["Ga", 0.3361, 0.6682, 0.6012], ["Ga", 0.3274, 0.1591, 0.6012], ["Ga", 0.4929, 0.4936, 0.6028], ["Ga", 0.6692, 0.8353, 0.6046], ["Ga", 0.5001, 0.9972, 0.6037], ["Ga", 0.6578, 0.3293, 0.6017], ["Ga", 0.8229, 0.6586, 0.6085], ["Ga", 0.8304, 0.171, 0.6026], ["N", 0.1684, 0.6668, 0.5886], ["N", 0.3322, 0.9947, 0.5896], ["N", 0.1622, 0.1609, 0.5887], ["N", 0.3272, 0.4962, 0.5896], ["N", 0.504, 0.8338, 0.5891], ["N", 0.4922, 0.329, 0.588], ["N", 0.6631, 0.6644, 0.5914], ["N", 0.8326, 0.0024, 0.5903], ["N", 0.6624, 0.164, 0.5886], ["N", 0.831, 0.4989, 0.5918], ["N", 0.9954, 0.8243, 0.5929], ["N", 0.9976, 0.3336, 0.5885], ["Ga", 0.167, 0.6672, 0.5472], ["Ga", 0.3333, 0.9987, 0.5477], ["Ga", 0.166, 0.1658, 0.5471], ["Ga", 0.3326, 0.4995, 0.5474], ["Ga", 0.5013, 0.8341, 0.5474], ["Ga", 0.4989, 0.3328, 0.5468], ["Ga", 0.6669, 0.6667, 0.5485], ["Ga", 0.8332, 0.0004, 0.5479], ["Ga", 0.666, 0.166, 0.5472], ["Ga", 0.8332, 0.5007, 0.5485], ["Ga", 0.9993, 0.8312, 0.5492], ["Ga", 0.9995, 0.3334, 0.5471], ["N", 0.0, 0.5, 0.5339], ["N", 0.1667, 0.8333, 0.5339], ["N", 0.0, 0.0, 0.5339], ["N", 0.1667, 0.3333, 0.5339], ["N", 0.3333, 0.6667, 0.5339], ["N", 0.3333, 0.1667, 0.5339], ["N", 0.5, 0.5, 0.5339], ["N", 0.6667, 0.8333, 0.5339], ["N", 0.5, 0.0, 0.5339], ["N", 0.6667, 0.3333, 0.5339], ["N", 0.8333, 0.6667, 0.5339], ["N", 0.8333, 0.1667, 0.5339], ["Ga", 0.0, 0.5, 0.4918], ["Ga", 0.1667, 0.8333, 0.4918], ["Ga", 0.0, 0.0, 0.4918], ["Ga", 0.1667, 0.3333, 0.4918], ["Ga", 0.3333, 0.6667, 0.4918], ["Ga", 0.3333, 0.1667, 0.4918], ["Ga", 0.5, 0.5, 0.4918], ["Ga", 0.6667, 0.8333, 0.4918], ["Ga", 0.5, 0.0, 0.4918], ["Ga", 0.6667, 0.3333, 0.4918], ["Ga", 0.8333, 0.6667, 0.4918], ["Ga", 0.8333, 0.1667, 0.4918], ["N", 0.1667, 0.6667, 0.4781], ["N", 0.3333, 1.0, 0.4781], ["N", 0.1667, 0.1667, 0.4781], ["N", 0.3333, 0.5, 0.4781], ["N", 0.5, 0.8333, 0.4781], ["N", 0.5, 0.3333, 0.4781], ["N", 0.6667, 0.6667, 0.4781], ["N", 0.8333, 1.0, 0.4781], ["N", 0.6667, 0.1667, 0.4781], ["N", 0.8333, 0.5, 0.4781], ["N", 0.0, 0.8333, 0.4781], ["N", 1.0, 0.3333, 0.4781], ["Ga", 0.1667, 0.6667, 0.436], ["Ga", 0.3333, 1.0, 0.436], ["Ga", 0.1667, 0.1667, 0.436], ["Ga", 0.3333, 0.5, 0.436], ["Ga", 0.5, 0.8333, 0.436], ["Ga", 0.5, 0.3333, 0.436], ["Ga", 0.6667, 0.6667, 0.436], ["Ga", 0.8333, 1.0, 0.436], ["Ga", 0.6667, 0.1667, 0.436], ["Ga", 0.8333, 0.5, 0.436], ["Ga", 0.0, 0.8333, 0.436], ["Ga", 1.0, 0.3333, 0.436], ["N", 0.0, 0.5, 0.4222], ["N", 0.1667, 0.8333, 0.4222], ["N", 0.0, 0.0, 0.4222], ["N", 0.1667, 0.3333, 0.4222], ["N", 0.3333, 0.6667, 0.4222], ["N", 0.3333, 0.1667, 0.4222], ["N", 0.5, 0.5, 0.4222], ["N", 0.6667, 0.8333, 0.4222], ["N", 0.5, 0.0, 0.4222], ["N", 0.6667, 0.3333, 0.4222], ["N", 0.8333, 0.6667, 0.4222], ["N", 0.8333, 0.1667, 0.4222], ["Ga", 0.0, 0.5, 0.3801], ["Ga", 0.1667, 0.8333, 0.3801], ["Ga", 0.0, 0.0, 0.3801], ["Ga", 0.1667, 0.3333, 0.3801], ["Ga", 0.3333, 0.6667, 0.3801], ["Ga", 0.3333, 0.1667, 0.3801], ["Ga", 0.5, 0.5, 0.3801], ["Ga", 0.6667, 0.8333, 0.3801], ["Ga", 0.5, 0.0, 0.3801], ["Ga", 0.6667, 0.3333, 0.3801], ["Ga", 0.8333, 0.6667, 0.3801], ["Ga", 0.8333, 0.1667, 0.3801], ["N", 0.1667, 0.6667, 0.3663], ["N", 0.3333, 1.0, 0.3663], ["N", 0.1667, 0.1667, 0.3663], ["N", 0.3333, 0.5, 0.3663], ["N", 0.5, 0.8333, 0.3663], ["N", 0.5, 0.3333, 0.3663], ["N", 0.6667, 0.6667, 0.3663], ["N", 0.8333, 1.0, 0.3663], ["N", 0.6667, 0.1667, 0.3663], ["N", 0.8333, 0.5, 0.3663], ["N", 0.0, 0.8333, 0.3663], ["N", 1.0, 0.3333, 0.3663], ["H", 0.3333, 1.0, 0.3444], ["H", 0.1667, 0.1667, 0.3444], ["H", 0.3333, 0.5, 0.3444], ["H", 0.5, 0.8333, 0.3444], ["H", 0.6667, 0.6667, 0.3444], ["H", 0.6667, 0.1667, 0.3444], ["H", 0.8333, 0.5, 0.3444], ["H", 0.0, 0.8333, 0.3444], ["H", 1.0, 0.3333, 0.3444], ["Ga", 0.0066, 0.5068, 0.0], ["Ga", 0.1696, 0.8342, 0.0041], ["Ga", 0.999, 0.0031, 0.0006], ["Ga", 0.166, 0.3342, 0.0007], ["Ga", 0.3416, 0.6707, 0.0022], ["Ga", 0.3303, 0.1633, 0.9986], ["Ga", 0.5022, 0.4995, 0.9997], ["Ga", 0.6644, 0.8375, 0.0004], ["Ga", 0.4982, 0.0037, 0.9995], ["Ga", 0.6691, 0.3381, 0.9997], ["Ga", 0.832, 0.6748, 0.9987], ["Ga", 0.8317, 0.1725, 0.9991], ["N", 0.1699, 0.6661, 0.0156], ["N", 0.3346, 0.0045, 0.0149], ["N", 0.1674, 0.1682, 0.0137], ["N", 0.335, 0.4982, 0.0135], ["N", 0.5022, 0.8413, 0.0151], ["N", 0.4975, 0.3304, 0.0129], ["N", 0.6656, 0.6693, 0.0141], ["N", 0.8333, 0.0058, 0.013], ["N", 0.6667, 0.1705, 0.0137], ["N", 0.8379, 0.5084, 0.0119], ["N", 0.9999, 0.836, 0.0137], ["N", 0.9998, 0.3367, 0.0135], ["Ga", 0.1669, 0.6658, 0.0568], ["Ga", 0.3348, 0.0017, 0.0564], ["Ga", 0.1674, 0.1668, 0.0558], ["Ga", 0.3339, 0.4995, 0.0558], ["Ga", 0.5006, 0.8349, 0.0564], ["Ga", 0.4993, 0.3325, 0.0553], ["Ga", 0.6666, 0.6669, 0.0558], ["Ga", 0.8331, 0.001, 0.0555], ["Ga", 0.6667, 0.1669, 0.0556], ["Ga", 0.8342, 0.5015, 0.0551], ["Ga", 0.9992, 0.8333, 0.056], ["Ga", 0.9997, 0.3336, 0.0557], ["N", 0.0, 0.5, 0.0696], ["N", 0.1667, 0.8333, 0.0696], ["N", 0.0, 0.0, 0.0696], ["N", 0.1667, 0.3333, 0.0696], ["N", 0.3333, 0.6667, 0.0696], ["N", 0.3333, 0.1667, 0.0696], ["N", 0.5, 0.5, 0.0696], ["N", 0.6667, 0.8333, 0.0696], ["N", 0.5, 0.0, 0.0696], ["N", 0.6667, 0.3333, 0.0696], ["N", 0.8333, 0.6667, 0.0696], ["N", 0.8333, 0.1667, 0.0696], ["Ga", 0.0, 0.5, 0.1117], ["Ga", 0.1667, 0.8333, 0.1117], ["Ga", 0.0, 0.0, 0.1117], ["Ga", 0.1667, 0.3333, 0.1117], ["Ga", 0.3333, 0.6667, 0.1117], ["Ga", 0.3333, 0.1667, 0.1117], ["Ga", 0.5, 0.5, 0.1117], ["Ga", 0.6667, 0.8333, 0.1117], ["Ga", 0.5, 0.0, 0.1117], ["Ga", 0.6667, 0.3333, 0.1117], ["Ga", 0.8333, 0.6667, 0.1117], ["Ga", 0.8333, 0.1667, 0.1117], ["N", 0.1667, 0.6667, 0.1255], ["N", 0.3333, 1.0, 0.1255], ["N", 0.1667, 0.1667, 0.1255], ["N", 0.3333, 0.5, 0.1255], ["N", 0.5, 0.8333, 0.1255], ["N", 0.5, 0.3333, 0.1255], ["N", 0.6667, 0.6667, 0.1255], ["N", 0.8333, 1.0, 0.1255], ["N", 0.6667, 0.1667, 0.1255], ["N", 0.8333, 0.5, 0.1255], ["N", 0.0, 0.8333, 0.1255], ["N", 1.0, 0.3333, 0.1255], ["Ga", 0.1667, 0.6667, 0.1676], ["Ga", 0.3333, 1.0, 0.1676], ["Ga", 0.1667, 0.1667, 0.1676], ["Ga", 0.3333, 0.5, 0.1676], ["Ga", 0.5, 0.8333, 0.1676], ["Ga", 0.5, 0.3333, 0.1676], ["Ga", 0.6667, 0.6667, 0.1676], ["Ga", 0.8333, 1.0, 0.1676], ["Ga", 0.6667, 0.1667, 0.1676], ["Ga", 0.8333, 0.5, 0.1676], ["Ga", 0.0, 0.8333, 0.1676], ["Ga", 1.0, 0.3333, 0.1676], ["N", 0.0, 0.5, 0.1814], ["N", 0.1667, 0.8333, 0.1814], ["N", 0.0, 0.0, 0.1814], ["N", 0.1667, 0.3333, 0.1814], ["N", 0.3333, 0.6667, 0.1814], ["N", 0.3333, 0.1667, 0.1814], ["N", 0.5, 0.5, 0.1814], ["N", 0.6667, 0.8333, 0.1814], ["N", 0.5, 0.0, 0.1814], ["N", 0.6667, 0.3333, 0.1814], ["N", 0.8333, 0.6667, 0.1814], ["N", 0.8333, 0.1667, 0.1814], ["Ga", 0.0, 0.5, 0.2235], ["Ga", 0.1667, 0.8333, 0.2235], ["Ga", 0.0, 0.0, 0.2235], ["Ga", 0.1667, 0.3333, 0.2235], ["Ga", 0.3333, 0.6667, 0.2235], ["Ga", 0.3333, 0.1667, 0.2235], ["Ga", 0.5, 0.5, 0.2235], ["Ga", 0.6667, 0.8333, 0.2235], ["Ga", 0.5, 0.0, 0.2235], ["Ga", 0.6667, 0.3333, 0.2235], ["Ga", 0.8333, 0.6667, 0.2235], ["Ga", 0.8333, 0.1667, 0.2235], ["N", 0.1667, 0.6667, 0.2372], ["N", 0.3333, 1.0, 0.2372], ["N", 0.1667, 0.1667, 0.2372], ["N", 0.3333, 0.5, 0.2372], ["N", 0.5, 0.8333, 0.2372], ["N", 0.5, 0.3333, 0.2372], ["N", 0.6667, 0.6667, 0.2372], ["N", 0.8333, 1.0, 0.2372], ["N", 0.6667, 0.1667, 0.2372], ["N", 0.8333, 0.5, 0.2372], ["N", 0.0, 0.8333, 0.2372], ["N", 1.0, 0.3333, 0.2372], ["H", 0.3333, 1.0, 0.2592], ["H", 0.1667, 0.1667, 0.2592], ["H", 0.3333, 0.5, 0.2592], ["H", 0.5, 0.8333, 0.2592], ["H", 0.6667, 0.6667, 0.2592], ["H", 0.6667, 0.1667, 0.2592], ["H", 0.8333, 0.5, 0.2592], ["H", 0.0, 0.8333, 0.2592], ["H", 1.0, 0.3333, 0.2592], ["N", 0.5538, 0.2435, 0.7463], ["Ti", 0.1614, 0.7251, 0.8408], ["O", 0.3319, 0.8899, 0.8349], ["O", 0.6825, 0.8568, 0.6452], ["O", 0.1369, 0.4081, 0.7883], ["N", 0.4582, 0.2345, 0.7991], ["N", 0.6497, 0.5619, 0.9108], ["Al", 0.202, 0.6531, 0.663], ["O", 0.2214, 0.4998, 0.678], ["Al", 0.1644, 0.8104, 0.7781], ["O", 0.5863, 0.4079, 0.6878], ["O", 0.5461, 0.7311, 0.916], ["O", 0.8205, 0.5666, 0.7166], ["O", 0.7692, 0.6253, 0.6481], ["O", 0.1138, 0.7469, 0.8754], ["Ti", 0.5093, 0.1261, 0.8233], ["O", 0.3687, 0.6903, 0.6413], ["O", 0.6984, 0.7943, 0.8635], ["O", 0.7529, 0.5007, 0.7797], ["O", 0.2158, 0.5966, 0.8414], ["Al", 0.697, 0.0607, 0.8726], ["N", 0.8925, 0.8852, 0.8241], ["O", 0.879, 0.0884, 0.8771], ["Al", 0.297, 0.9701, 0.9401], ["O", 0.4508, 0.4421, 0.6406], ["O", 0.7642, 0.0263, 0.6902], ["Al", 0.164, 0.9123, 0.8893], ["O", 0.5383, 0.5051, 0.9605], ["O", 0.0581, 0.5186, 0.9594], ["O", 0.1105, 0.3196, 0.8529], ["O", 0.9721, 0.3233, 0.6927], ["O", 0.3631, 0.4348, 0.8246], ["O", 0.8182, 0.1806, 0.7462], ["O", 0.4025, 0.1984, 0.8528], ["O", 0.2122, 0.9826, 0.7891], ["Al", 0.7289, 0.0893, 0.801], ["O", 0.1116, 0.2798, 0.6405], ["Al", 0.1077, 0.1472, 0.7274], ["Al", 0.1524, 0.1612, 0.944], ["O", 0.6595, 0.645, 0.8159], ["Al", 0.7427, 0.5869, 0.7482], ["O", 0.8272, 0.2271, 0.641], ["O", 0.8077, 0.794, 0.695], ["O", 0.7206, 0.9267, 0.7885], ["Al", 0.0425, 0.2396, 0.8881], ["Al", 0.454, 0.2925, 0.661], ["O", 0.5121, 0.6185, 0.6873], ["O", 0.6431, 0.8242, 0.9615], ["Al", 0.1294, 0.4513, 0.7133], ["O", 0.5947, 0.1414, 0.8617], ["Al", 0.211, 0.6849, 0.9493], ["O", 0.6756, 0.3463, 0.9602], ["Al", 0.8169, 0.1863, 0.7092], ["O", 0.2144, 0.818, 0.6437], ["Ti", 0.0791, 0.9564, 0.8215], ["O", 0.5724, 0.2651, 0.9136], ["Al", 0.4124, 0.8286, 0.8096], ["O", 0.042, 0.0875, 0.6917], ["Ti", 0.841, 0.6955, 0.8014], ["O", 0.9962, 0.0019, 0.6431], ["Al", 0.0057, 0.3447, 0.9454], ["O", 0.1137, 0.3058, 0.7352], ["O", 0.013, 0.463, 0.7431], ["O", 0.9614, 0.033, 0.7478], ["O", 0.6001, 0.2887, 0.6392], ["O", 0.2917, 0.1304, 0.958], ["O", 0.8221, 0.7177, 0.9594], ["Al", 0.3312, 0.9899, 0.6624], ["O", 0.1326, 0.1755, 0.9078], ["Al", 0.5727, 0.2619, 0.7085], ["Al", 0.252, 0.5649, 0.7701], ["O", 0.6954, 0.238, 0.8062], ["O", 0.2606, 0.156, 0.7392], ["O", 0.3345, 0.0319, 0.9015], ["Al", 0.4761, 0.1669, 0.8837], ["Ti", 0.3675, 0.1175, 0.7604], ["O", 0.1971, 0.8228, 0.9659], ["Al", 0.3638, 0.4753, 0.67], ["O", 0.8341, 0.2177, 0.9593], ["O", 0.3919, 0.5161, 0.8785], ["Ti", 0.2487, 0.8275, 0.7163], ["N", 0.832, 0.7587, 0.7659], ["Al", 0.0054, 0.3451, 0.656], ["O", 0.0839, 0.967, 0.863], ["Al", 0.6358, 0.3187, 0.7804], ["Ti", 0.7908, 0.899, 0.7552], ["Ti", 0.5717, 0.6333, 0.8872], ["O", 0.215, 0.9287, 0.693], ["O", 0.4241, 0.5883, 0.7726], ["O", 0.1317, 0.2997, 0.9608], ["Ti", 0.8881, 0.9239, 0.8714], ["O", 0.3387, 0.9408, 0.7467], ["Ti", 0.8585, 0.9479, 0.6748], ["Al", 0.0785, 0.2696, 0.8151], ["O", 0.9169, 0.1988, 0.7976], ["Al", 0.984, 0.5865, 0.7247], ["O", 0.2665, 0.7224, 0.7863], ["O", 0.4973, 0.7405, 0.8216], ["O", 0.1621, 0.165, 0.8162], ["Al", 0.9512, 0.8594, 0.9389], ["N", 0.0376, 0.7474, 0.8116], ["O", 0.3212, 0.8063, 0.9222], ["O", 0.7004, 0.0049, 0.8368], ["Al", 0.2714, 0.4823, 0.8522], ["O", 0.0051, 0.0105, 0.9604], ["N", 0.6296, 0.0277, 0.9109], ["Ti", 0.5053, 0.86, 0.9339], ["O", 0.2919, 0.1242, 0.6417], ["O", 0.7021, 0.2319, 0.6931], ["O", 0.2855, 0.5902, 0.7321], ["Al", 0.6044, 0.4158, 0.9351], ["Al", 0.6538, 0.1803, 0.657], ["O", 0.3029, 0.297, 0.6796], ["O", 0.3555, 0.6817, 0.9632], ["O", 0.0878, 0.7402, 0.7444], ["Al", 0.6941, 0.8406, 0.825], ["Al", 0.1519, 0.1576, 0.6606], ["O", 0.6162, 0.8171, 0.7344], ["Ti", 0.6989, 0.6015, 0.6837], ["O", 0.3805, 0.8108, 0.6901], ["N", 0.4954, 0.0205, 0.9584], ["O", 0.1064, 0.6335, 0.6965], ["Ti", 0.4885, 0.6416, 0.7305], ["O", 0.0558, 0.5132, 0.641], ["O", 0.0057, 0.3456, 0.9089], ["N", 0.5111, 0.9975, 0.6455], ["O", 0.525, 0.9988, 0.7973], ["Al", 0.6435, 0.6772, 0.9431], ["Al", 0.9832, 0.2983, 0.762], ["Ti", 0.5133, 0.8408, 0.6624], ["O", 0.1105, 0.8925, 0.9251], ["O", 0.8704, 0.8583, 0.9066], ["Al", 0.4872, 0.5875, 0.8063], ["Al", 0.3463, 0.2637, 0.8241], ["O", 0.5823, 0.5503, 0.7351], ["Ti", 0.6478, 0.164, 0.9385], ["O", 0.4509, 0.1484, 0.682]]}, "structure_after_r2scan": {"lattice_angstrom": [[9.567, 5.524, 0.0], [-9.567, 5.524, 0.0], [0.0, 0.0, 46.487]], "sites_fractional": [["Ga", 0.0025, 0.5006, 0.6026], ["Ga", 0.1684, 0.827, 0.6057], ["Ga", 0.996, 0.9949, 0.6038], ["Ga", 0.1597, 0.3251, 0.6019], ["Ga", 0.3354, 0.6668, 0.6014], ["Ga", 0.3275, 0.1583, 0.6015], ["Ga", 0.4929, 0.4925, 0.6031], ["Ga", 0.6688, 0.834, 0.605], ["Ga", 0.4999, 0.9964, 0.6039], ["Ga", 0.6579, 0.3281, 0.602], ["Ga", 0.8223, 0.6575, 0.6088], ["Ga", 0.8302, 0.1696, 0.6028], ["N", 0.1678, 0.6656, 0.5888], ["N", 0.3316, 0.9936, 0.5897], ["N", 0.1623, 0.1601, 0.5888], ["N", 0.3273, 0.4953, 0.5897], ["N", 0.5034, 0.8325, 0.5893], ["N", 0.4925, 0.3281, 0.5881], ["N", 0.6628, 0.6633, 0.5915], ["N", 0.8323, 0.0011, 0.5904], ["N", 0.6626, 0.1633, 0.5887], ["N", 0.8305, 0.4979, 0.5918], ["N", 0.9952, 0.8235, 0.5929], ["N", 0.9975, 0.3323, 0.5886], ["Ga", 0.167, 0.6672, 0.5474], ["Ga", 0.3333, 0.9986, 0.5479], ["Ga", 0.166, 0.1657, 0.5473], ["Ga", 0.3326, 0.4993, 0.5476], ["Ga", 0.5014, 0.8341, 0.5477], ["Ga", 0.4989, 0.3327, 0.547], ["Ga", 0.6669, 0.6667, 0.5487], ["Ga", 0.833, 0.0003, 0.5481], ["Ga", 0.6659, 0.1658, 0.5474], ["Ga", 0.8331, 0.5007, 0.5487], ["Ga", 0.9992, 0.831, 0.5494], ["Ga", 0.9995, 0.3333, 0.5472], ["N", 0.0, 0.5, 0.5339], ["N", 0.1667, 0.8333, 0.5339], ["N", 0.0, 0.0, 0.5339], ["N", 0.1667, 0.3333, 0.5339], ["N", 0.3333, 0.6667, 0.5339], ["N", 0.3333, 0.1667, 0.5339], ["N", 0.5, 0.5, 0.5339], ["N", 0.6667, 0.8333, 0.5339], ["N", 0.5, 0.0, 0.5339], ["N", 0.6667, 0.3333, 0.5339], ["N", 0.8333, 0.6667, 0.5339], ["N", 0.8333, 0.1667, 0.5339], ["Ga", 0.0, 0.5, 0.4918], ["Ga", 0.1667, 0.8333, 0.4918], ["Ga", 0.0, 0.0, 0.4918], ["Ga", 0.1667, 0.3333, 0.4918], ["Ga", 0.3333, 0.6667, 0.4918], ["Ga", 0.3333, 0.1667, 0.4918], ["Ga", 0.5, 0.5, 0.4918], ["Ga", 0.6667, 0.8333, 0.4918], ["Ga", 0.5, 0.0, 0.4918], ["Ga", 0.6667, 0.3333, 0.4918], ["Ga", 0.8333, 0.6667, 0.4918], ["Ga", 0.8333, 0.1667, 0.4918], ["N", 0.1667, 0.6667, 0.4781], ["N", 0.3333, 1.0, 0.4781], ["N", 0.1667, 0.1667, 0.4781], ["N", 0.3333, 0.5, 0.4781], ["N", 0.5, 0.8333, 0.4781], ["N", 0.5, 0.3333, 0.4781], ["N", 0.6667, 0.6667, 0.4781], ["N", 0.8333, 1.0, 0.4781], ["N", 0.6667, 0.1667, 0.4781], ["N", 0.8333, 0.5, 0.4781], ["N", 0.0, 0.8333, 0.4781], ["N", 1.0, 0.3333, 0.4781], ["Ga", 0.1667, 0.6667, 0.436], ["Ga", 0.3333, 1.0, 0.436], ["Ga", 0.1667, 0.1667, 0.436], ["Ga", 0.3333, 0.5, 0.436], ["Ga", 0.5, 0.8333, 0.436], ["Ga", 0.5, 0.3333, 0.436], ["Ga", 0.6667, 0.6667, 0.436], ["Ga", 0.8333, 1.0, 0.436], ["Ga", 0.6667, 0.1667, 0.436], ["Ga", 0.8333, 0.5, 0.436], ["Ga", 0.0, 0.8333, 0.436], ["Ga", 1.0, 0.3333, 0.436], ["N", 0.0, 0.5, 0.4222], ["N", 0.1667, 0.8333, 0.4222], ["N", 0.0, 0.0, 0.4222], ["N", 0.1667, 0.3333, 0.4222], ["N", 0.3333, 0.6667, 0.4222], ["N", 0.3333, 0.1667, 0.4222], ["N", 0.5, 0.5, 0.4222], ["N", 0.6667, 0.8333, 0.4222], ["N", 0.5, 0.0, 0.4222], ["N", 0.6667, 0.3333, 0.4222], ["N", 0.8333, 0.6667, 0.4222], ["N", 0.8333, 0.1667, 0.4222], ["Ga", 0.0, 0.5, 0.3801], ["Ga", 0.1667, 0.8333, 0.3801], ["Ga", 0.0, 0.0, 0.3801], ["Ga", 0.1667, 0.3333, 0.3801], ["Ga", 0.3333, 0.6667, 0.3801], ["Ga", 0.3333, 0.1667, 0.3801], ["Ga", 0.5, 0.5, 0.3801], ["Ga", 0.6667, 0.8333, 0.3801], ["Ga", 0.5, 0.0, 0.3801], ["Ga", 0.6667, 0.3333, 0.3801], ["Ga", 0.8333, 0.6667, 0.3801], ["Ga", 0.8333, 0.1667, 0.3801], ["N", 0.1667, 0.6667, 0.3663], ["N", 0.3333, 1.0, 0.3663], ["N", 0.1667, 0.1667, 0.3663], ["N", 0.3333, 0.5, 0.3663], ["N", 0.5, 0.8333, 0.3663], ["N", 0.5, 0.3333, 0.3663], ["N", 0.6667, 0.6667, 0.3663], ["N", 0.8333, 1.0, 0.3663], ["N", 0.6667, 0.1667, 0.3663], ["N", 0.8333, 0.5, 0.3663], ["N", 0.0, 0.8333, 0.3663], ["N", 1.0, 0.3333, 0.3663], ["H", 0.3333, 1.0, 0.3444], ["H", 0.1667, 0.1667, 0.3444], ["H", 0.3333, 0.5, 0.3444], ["H", 0.5, 0.8333, 0.3444], ["H", 0.6667, 0.6667, 0.3444], ["H", 0.6667, 0.1667, 0.3444], ["H", 0.8333, 0.5, 0.3444], ["H", 0.0, 0.8333, 0.3444], ["H", 1.0, 0.3333, 0.3444], ["Ga", 0.0089, 0.5075, 0.9998], ["Ga", 0.1721, 0.835, 0.0037], ["Ga", 0.0014, 0.0039, 0.0003], ["Ga", 0.1683, 0.3347, 0.0006], ["Ga", 0.3436, 0.6713, 0.0021], ["Ga", 0.3325, 0.1641, 0.9985], ["Ga", 0.5049, 0.5004, 0.9994], ["Ga", 0.6664, 0.8374, 0.0002], ["Ga", 0.5011, 0.0049, 0.9992], ["Ga", 0.6711, 0.3387, 0.9995], ["Ga", 0.8344, 0.6758, 0.9985], ["Ga", 0.8344, 0.1736, 0.999], ["N", 0.1721, 0.6669, 0.0155], ["N", 0.3372, 0.0053, 0.0147], ["N", 0.1695, 0.1688, 0.0138], ["N", 0.3375, 0.499, 0.0134], ["N", 0.5046, 0.842, 0.015], ["N", 0.4998, 0.3314, 0.0129], ["N", 0.668, 0.6699, 0.0141], ["N", 0.8354, 0.0063, 0.0128], ["N", 0.6693, 0.1716, 0.0137], ["N", 0.8402, 0.5093, 0.0119], ["N", 0.0026, 0.8371, 0.0136], ["N", 0.0023, 0.3377, 0.0136], ["Ga", 0.1671, 0.6659, 0.0567], ["Ga", 0.3351, 0.0018, 0.0561], ["Ga", 0.1676, 0.1669, 0.0557], ["Ga", 0.3341, 0.4995, 0.0557], ["Ga", 0.5009, 0.8353, 0.0562], ["Ga", 0.4994, 0.3325, 0.0552], ["Ga", 0.6667, 0.667, 0.0557], ["Ga", 0.8333, 0.0011, 0.0553], ["Ga", 0.6667, 0.1669, 0.0554], ["Ga", 0.8345, 0.5017, 0.055], ["Ga", 0.9994, 0.8334, 0.0558], ["Ga", 0.9999, 0.3337, 0.0557], ["N", 0.0, 0.5, 0.0696], ["N", 0.1667, 0.8333, 0.0696], ["N", 0.0, 0.0, 0.0696], ["N", 0.1667, 0.3333, 0.0696], ["N", 0.3333, 0.6667, 0.0696], ["N", 0.3333, 0.1667, 0.0696], ["N", 0.5, 0.5, 0.0696], ["N", 0.6667, 0.8333, 0.0696], ["N", 0.5, 0.0, 0.0696], ["N", 0.6667, 0.3333, 0.0696], ["N", 0.8333, 0.6667, 0.0696], ["N", 0.8333, 0.1667, 0.0696], ["Ga", 0.0, 0.5, 0.1117], ["Ga", 0.1667, 0.8333, 0.1117], ["Ga", 0.0, 0.0, 0.1117], ["Ga", 0.1667, 0.3333, 0.1117], ["Ga", 0.3333, 0.6667, 0.1117], ["Ga", 0.3333, 0.1667, 0.1117], ["Ga", 0.5, 0.5, 0.1117], ["Ga", 0.6667, 0.8333, 0.1117], ["Ga", 0.5, 0.0, 0.1117], ["Ga", 0.6667, 0.3333, 0.1117], ["Ga", 0.8333, 0.6667, 0.1117], ["Ga", 0.8333, 0.1667, 0.1117], ["N", 0.1667, 0.6667, 0.1255], ["N", 0.3333, 1.0, 0.1255], ["N", 0.1667, 0.1667, 0.1255], ["N", 0.3333, 0.5, 0.1255], ["N", 0.5, 0.8333, 0.1255], ["N", 0.5, 0.3333, 0.1255], ["N", 0.6667, 0.6667, 0.1255], ["N", 0.8333, 1.0, 0.1255], ["N", 0.6667, 0.1667, 0.1255], ["N", 0.8333, 0.5, 0.1255], ["N", 0.0, 0.8333, 0.1255], ["N", 1.0, 0.3333, 0.1255], ["Ga", 0.1667, 0.6667, 0.1676], ["Ga", 0.3333, 1.0, 0.1676], ["Ga", 0.1667, 0.1667, 0.1676], ["Ga", 0.3333, 0.5, 0.1676], ["Ga", 0.5, 0.8333, 0.1676], ["Ga", 0.5, 0.3333, 0.1676], ["Ga", 0.6667, 0.6667, 0.1676], ["Ga", 0.8333, 1.0, 0.1676], ["Ga", 0.6667, 0.1667, 0.1676], ["Ga", 0.8333, 0.5, 0.1676], ["Ga", 0.0, 0.8333, 0.1676], ["Ga", 1.0, 0.3333, 0.1676], ["N", 0.0, 0.5, 0.1814], ["N", 0.1667, 0.8333, 0.1814], ["N", 0.0, 0.0, 0.1814], ["N", 0.1667, 0.3333, 0.1814], ["N", 0.3333, 0.6667, 0.1814], ["N", 0.3333, 0.1667, 0.1814], ["N", 0.5, 0.5, 0.1814], ["N", 0.6667, 0.8333, 0.1814], ["N", 0.5, 0.0, 0.1814], ["N", 0.6667, 0.3333, 0.1814], ["N", 0.8333, 0.6667, 0.1814], ["N", 0.8333, 0.1667, 0.1814], ["Ga", 0.0, 0.5, 0.2235], ["Ga", 0.1667, 0.8333, 0.2235], ["Ga", 0.0, 0.0, 0.2235], ["Ga", 0.1667, 0.3333, 0.2235], ["Ga", 0.3333, 0.6667, 0.2235], ["Ga", 0.3333, 0.1667, 0.2235], ["Ga", 0.5, 0.5, 0.2235], ["Ga", 0.6667, 0.8333, 0.2235], ["Ga", 0.5, 0.0, 0.2235], ["Ga", 0.6667, 0.3333, 0.2235], ["Ga", 0.8333, 0.6667, 0.2235], ["Ga", 0.8333, 0.1667, 0.2235], ["N", 0.1667, 0.6667, 0.2372], ["N", 0.3333, 1.0, 0.2372], ["N", 0.1667, 0.1667, 0.2372], ["N", 0.3333, 0.5, 0.2372], ["N", 0.5, 0.8333, 0.2372], ["N", 0.5, 0.3333, 0.2372], ["N", 0.6667, 0.6667, 0.2372], ["N", 0.8333, 1.0, 0.2372], ["N", 0.6667, 0.1667, 0.2372], ["N", 0.8333, 0.5, 0.2372], ["N", 0.0, 0.8333, 0.2372], ["N", 1.0, 0.3333, 0.2372], ["H", 0.3333, 1.0, 0.2592], ["H", 0.1667, 0.1667, 0.2592], ["H", 0.3333, 0.5, 0.2592], ["H", 0.5, 0.8333, 0.2592], ["H", 0.6667, 0.6667, 0.2592], ["H", 0.6667, 0.1667, 0.2592], ["H", 0.8333, 0.5, 0.2592], ["H", 0.0, 0.8333, 0.2592], ["H", 1.0, 0.3333, 0.2592], ["N", 0.5559, 0.2401, 0.7465], ["Ti", 0.1707, 0.7266, 0.8404], ["O", 0.3419, 0.8934, 0.8336], ["O", 0.6808, 0.8553, 0.6454], ["O", 0.1424, 0.4074, 0.7882], ["N", 0.4616, 0.2284, 0.799], ["N", 0.655, 0.5621, 0.9108], ["Al", 0.1983, 0.6476, 0.6626], ["O", 0.2213, 0.4966, 0.6779], ["Al", 0.1738, 0.8123, 0.7777], ["O", 0.5871, 0.4056, 0.6878], ["O", 0.5512, 0.7307, 0.9156], ["O", 0.8245, 0.563, 0.7165], ["O", 0.7692, 0.6253, 0.6483], ["O", 0.1229, 0.7517, 0.8748], ["Ti", 0.513, 0.1192, 0.8232], ["O", 0.3654, 0.6889, 0.6415], ["O", 0.705, 0.7923, 0.8632], ["O", 0.7562, 0.4956, 0.7797], ["O", 0.2259, 0.5984, 0.8413], ["Al", 0.7034, 0.0593, 0.8722], ["N", 0.8983, 0.8821, 0.8236], ["O", 0.8844, 0.089, 0.8771], ["Al", 0.3015, 0.9692, 0.9396], ["O", 0.449, 0.4389, 0.6406], ["O", 0.77, 0.0263, 0.691], ["Al", 0.1692, 0.9152, 0.8889], ["O", 0.5434, 0.5059, 0.9604], ["O", 0.0626, 0.5188, 0.9595], ["O", 0.1164, 0.3204, 0.8529], ["O", 0.9726, 0.3215, 0.693], ["O", 0.3701, 0.433, 0.8248], ["O", 0.8211, 0.1835, 0.747], ["O", 0.4091, 0.1975, 0.8527], ["O", 0.2145, 0.9823, 0.7888], ["Al", 0.7348, 0.0861, 0.8005], ["O", 0.1108, 0.2773, 0.6407], ["Al", 0.1095, 0.1437, 0.7275], ["Al", 0.1574, 0.1624, 0.9438], ["O", 0.666, 0.6428, 0.8158], ["Al", 0.7463, 0.5807, 0.7482], ["O", 0.8264, 0.2237, 0.6413], ["O", 0.8073, 0.791, 0.6957], ["O", 0.7272, 0.9229, 0.7882], ["Al", 0.0477, 0.2409, 0.8879], ["Al", 0.4542, 0.2903, 0.6613], ["O", 0.5134, 0.6148, 0.6871], ["O", 0.6461, 0.8232, 0.9613], ["Al", 0.1315, 0.4473, 0.7136], ["O", 0.5982, 0.1363, 0.8618], ["Al", 0.2154, 0.685, 0.9489], ["O", 0.6769, 0.3447, 0.9602], ["Al", 0.8183, 0.1852, 0.71], ["O", 0.2133, 0.8153, 0.6441], ["Ti", 0.0855, 0.956, 0.8213], ["O", 0.578, 0.265, 0.9132], ["Al", 0.4206, 0.8272, 0.8088], ["O", 0.0448, 0.0837, 0.6919], ["Ti", 0.8482, 0.6935, 0.8015], ["O", 0.9966, 0.0007, 0.6432], ["Al", 0.0094, 0.3446, 0.9452], ["O", 0.1148, 0.3015, 0.7352], ["O", 0.0182, 0.4622, 0.7429], ["O", 0.9627, 0.0278, 0.7473], ["O", 0.5997, 0.2859, 0.6393], ["O", 0.2956, 0.1312, 0.958], ["O", 0.8272, 0.7191, 0.9593], ["Al", 0.3324, 0.9876, 0.6629], ["O", 0.1383, 0.1785, 0.9079], ["Al", 0.5737, 0.2603, 0.7087], ["Al", 0.2588, 0.5634, 0.7702], ["O", 0.6986, 0.233, 0.8065], ["O", 0.2637, 0.1543, 0.7388], ["O", 0.3401, 0.032, 0.9015], ["Al", 0.4816, 0.1657, 0.8834], ["Ti", 0.3706, 0.1159, 0.7602], ["O", 0.2024, 0.8232, 0.9657], ["Al", 0.3638, 0.472, 0.6704], ["O", 0.838, 0.2183, 0.9595], ["O", 0.3967, 0.5143, 0.8788], ["Ti", 0.2532, 0.8259, 0.7168], ["N", 0.8371, 0.7531, 0.7657], ["Al", 0.0039, 0.3412, 0.6564], ["O", 0.0887, 0.9708, 0.8631], ["Al", 0.6397, 0.3132, 0.7806], ["Ti", 0.7939, 0.8916, 0.7548], ["Ti", 0.5771, 0.6322, 0.8868], ["O", 0.2187, 0.9266, 0.6936], ["O", 0.4308, 0.5849, 0.7724], ["O", 0.1349, 0.2997, 0.9609], ["Ti", 0.894, 0.9241, 0.8712], ["O", 0.3397, 0.9353, 0.748], ["Ti", 0.861, 0.946, 0.6755], ["Al", 0.0848, 0.2694, 0.815], ["O", 0.9227, 0.197, 0.7978], ["Al", 0.9885, 0.5854, 0.7249], ["O", 0.2738, 0.7211, 0.786], ["O", 0.5039, 0.7384, 0.8212], ["O", 0.1678, 0.1648, 0.8163], ["Al", 0.9563, 0.8604, 0.9386], ["N", 0.046, 0.7472, 0.8117], ["O", 0.3258, 0.8056, 0.922], ["O", 0.707, 0.0021, 0.8366], ["Al", 0.2784, 0.4817, 0.852], ["O", 0.0105, 0.0113, 0.9603], ["N", 0.6359, 0.0276, 0.911], ["Ti", 0.5097, 0.8584, 0.9334], ["O", 0.2923, 0.1228, 0.6418], ["O", 0.7025, 0.2287, 0.6934], ["O", 0.2893, 0.5859, 0.7321], ["Al", 0.6074, 0.4145, 0.9348], ["Al", 0.6536, 0.178, 0.6574], ["O", 0.3032, 0.2943, 0.6797], ["O", 0.3591, 0.6821, 0.9632], ["O", 0.0921, 0.738, 0.7446], ["Al", 0.7003, 0.8376, 0.8245], ["Al", 0.1523, 0.1555, 0.6607], ["O", 0.618, 0.8131, 0.7344], ["Ti", 0.6993, 0.5999, 0.6843], ["O", 0.3896, 0.8149, 0.691], ["N", 0.4992, 0.0198, 0.958], ["O", 0.1116, 0.634, 0.6966], ["Ti", 0.492, 0.6379, 0.7305], ["O", 0.0529, 0.5088, 0.6411], ["O", 0.0087, 0.3453, 0.9088], ["N", 0.5096, 0.9958, 0.6455], ["O", 0.5342, 0.9962, 0.7964], ["Al", 0.6488, 0.678, 0.9425], ["Al", 0.9874, 0.2984, 0.7625], ["Ti", 0.5121, 0.8383, 0.6623], ["O", 0.1154, 0.893, 0.9247], ["O", 0.8749, 0.861, 0.9067], ["Al", 0.4941, 0.5852, 0.8063], ["Al", 0.3519, 0.261, 0.8239], ["O", 0.5898, 0.5492, 0.7339], ["Ti", 0.6518, 0.1631, 0.9382], ["O", 0.4517, 0.147, 0.6823]]}, "definitions": "The barrier for holes is the channel's valence edge less the insulator's, and that for electrons is the insulator's conduction edge less the channel's. By our own rule, the glass's valence edge passes over one filled level for every 20 anions, which in oxides usually puts it 0.2 to 0.7 eV under the highest, and with nitrogen can put it further. Its conduction edge passes over up to as many empty levels that are spread over fewer than ten atoms.", "run_times": ["r²SCAN and HSE06 on the channel's crystal (4 atoms): 11 s on 16 vCPUs (Intel Xeon).", "melt, quench and vibrations of the glass with PET-MAD, 6 runs (121 atoms): 2,040 to 2,513 s each on 4 vCPUs (AMD EPYC).", "r²SCAN relaxation of the glass in the DFT code, 6 runs (121 atoms): 172 to 491 s each on 16 vCPUs (AMD EPYC, Intel Xeon).", "levels of the glass in the DFT code, once with HSE06 and twice with dielectric-dependent PBE0, 6 runs (121 atoms): 249 to 931 s each on 16 vCPUs (AMD EPYC, Intel Xeon).", "melt and quench of the insulator on the channel with PET-MAD, 10 runs (305 atoms): 1,387 to 2,086 s each on 16 vCPUs (AMD EPYC, Intel Xeon).", "r²SCAN relaxation of the stack in the DFT code, 10 runs (395 atoms): 350 to 659 s each on 16 vCPUs (AMD EPYC, Intel Xeon)."]}